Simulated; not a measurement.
{"material": "amorphous Ge₈S₈₃Te₉", "nominal_atomic_percent": {"Ge": 8.0, "S": 83.0, "Te": 9.0}, "how_its_cells_were_made": "A learned potential (a NEP) cooled 6 melts of about 100 atoms (starting temperature 1200 K) at 0.7 K/ps, under 0.3 GPa, and another, PET-MAD, annealed them. VASP, in r²SCAN+rVV10 without spin, then relaxed each glass's atoms and volume at 0 K. The melts were cooled under a load, which was chosen to bring six trial glasses near their measured densities. So fast a quench leaves more disorder than a real glass has, and the composition may really crystallise or unmix.", "cell": "Number 1 of 6. One cell's values scatter about the glass's.", "atoms_in_the_cell": {"Ge": 8, "S": 83, "Te": 9}, "structure": {"method": "A learned potential's quench, last relaxed in r²SCAN+rVV10 by our DFT code.", "cubic_cell_side_angstrom": 13.993, "positions_angstrom": {"Ge": [[3.41, 13.41, 6.75], [11.77, 13.71, 6.22], [4.53, 10.06, 7.17], [10.44, 5.03, 3.58], [8.54, 5.62, 13.1], [2.62, 8.36, 9.4], [1.28, 11.03, 7.64], [6.88, 3.42, 10.56]], "S": [[2.35, 12.09, 3.53], [1.29, 3.26, 6.8], [1.66, 7.06, 7.86], [4.06, 1.48, 7.4], [10.14, 6.56, 6.38], [12.35, 9.72, 3.27], [0.22, 0.14, 12.19], [10.72, 11.97, 1.29], [0.35, 12.3, 3.49], [3.9, 4.77, 9.96], [5.88, 11.54, 2.48], [13.37, 3.19, 11.16], [13.96, 4.5, 0.11], [12.25, 9.83, 11.12], [1.94, 8.49, 2.58], [8.69, 12.83, 12.45], [4.69, 8.92, 4.11], [10.65, 8.79, 3.97], [4.45, 6.38, 11.25], [13.35, 1.01, 5.3], [2.02, 13.26, 12.78], [9.55, 8.15, 9.96], [12.47, 5.13, 8.63], [3.09, 2.54, 0.2], [12.09, 13.77, 1.52], [0.97, 8.05, 0.76], [10.11, 9.72, 5.73], [6.04, 9.3, 5.71], [9.07, 0.49, 13.63], [7.79, 9.02, 10.59], [4.1, 3.56, 4.64], [3.47, 4.42, 0.98], [5.57, 4.33, 8.91], [8.15, 0.21, 1.48], [1.55, 5.48, 3.88], [10.29, 3.26, 0.8], [1.02, 7.44, 4.06], [10.71, 7.24, 1.02], [11.91, 6.1, 2.26], [6.99, 13.31, 11.38], [0.84, 4.1, 12.29], [11.97, 11.67, 11.92], [13.23, 10.62, 6.78], [8.46, 1.97, 9.93], [2.57, 10.05, 6.13], [1.61, 10.33, 9.73], [7.57, 5.13, 5.05], [13.63, 2.68, 1.09], [10.29, 0.94, 7.41], [11.91, 10.39, 1.33], [3.52, 5.43, 4.73], [10.89, 9.62, 9.51], [5.01, 12.16, 7.75], [2.39, 2.29, 8.29], [6.25, 0.99, 1.52], [7.03, 7.12, 13.78], [1.41, 13.23, 7.71], [2.61, 1.4, 1.84], [13.41, 2.5, 6.78], [3.98, 1.91, 11.05], [10.19, 2.92, 2.82], [9.44, 2.0, 5.88], [7.55, 0.15, 9.58], [5.47, 4.58, 1.25], [13.89, 13.02, 1.47], [10.65, 6.38, 13.15], [8.49, 6.19, 3.57], [8.33, 3.69, 0.26], [10.78, 12.92, 4.42], [11.21, 4.91, 5.7], [6.22, 1.32, 5.24], [3.34, 13.65, 4.48], [8.11, 0.72, 4.86], [2.65, 7.33, 11.41], [8.32, 5.92, 6.93], [8.2, 5.2, 10.93], [12.18, 12.09, 7.76], [13.21, 13.02, 10.82], [12.01, 4.61, 10.57], [5.57, 2.62, 12.21], [4.76, 8.62, 8.86], [5.83, 7.96, 2.81], [0.98, 2.43, 2.6]], "Te": [[1.39, 10.15, 13.68], [4.13, 9.86, 13.15], [13.31, 7.37, 8.37], [8.88, 11.77, 5.38], [3.66, 13.51, 11.02], [6.19, 2.97, 3.09], [7.86, 9.28, 13.02], [7.5, 9.84, 2.3], [5.04, 12.17, 0.25]]}}, "density": {"method": "The volume that VASP's r²SCAN+rVV10 gave after the learned potential's quench.", "known_error": "It was about 4% under the measured density in 32 chalcogenide glasses and films.", "g_per_cm3": 2.66}, "thermal_conductivity": {"method": "Calculated by the harmonic theory of Allen and Feldman, in r²SCAN+rVV10 without spin, by our plane-wave PAW DFT code. That relaxed the cell's atoms again at its volume, to 0.003 eV/Å, and found its force constants by perturbation theory, at 300 eV and Γ. They were interpolated to 4×4×4 wavevectors, with the long-ranged forces of the Born charges. A mode's diffusivity sums its couplings to the others by the heat flux, and we gave that sum's delta function a Gaussian's standard deviation of 0.59 meV, which is four spacings of the lower half of the modes. The modes have Bose–Einstein statistics, and the structure is frozen at every temperature. Anharmonicity, the long free paths of sound waves, any electrons' heat and a film's interfaces are left out.", "known_error": "It usually reads low, and it failed its check on changes. For about 35 chalcogenide glasses and films at room temperature, it gave a median of about 0.75 of the measured value, and 0.6 to 1.15 for eight in ten. Most bulk selenides read about 0.7, as did Ge₂Sb₂Te₅, the best-measured film, while one laboratory's films and two Te-rich glasses mostly read high. It followed the changes among bulk Ge–Ga–Se glasses, but among like tellurides it did worse than assuming none. Other temperatures are unchecked, and many such glasses soften or crystallise below 600 K.", "at_300_k_w_per_m_k": 0.153, "along_x_y_and_z_at_300_k_w_per_m_k": [0.162, 0.167, 0.129], "by_temperature_w_per_m_k": {"100 K": 0.134, "150 K": 0.144, "200 K": 0.149, "250 K": 0.151, "300 K": 0.153, "400 K": 0.154, "500 K": 0.155, "600 K": 0.155}}, "dielectric_response": {"method": "Perturbation theory in r²SCAN+rVV10 by our DFT code, on one shifted k-point, with the ions' part from the harmonic modes at Γ. One soft mode can dominate that part in a cell.", "known_error": "These weren't checked against measurements, and defect levels in a quenched cell's gap can inflate them. In 99 chalcogenide cells the electronic constant was a median 6% above that of a method in VASP, and the static one 9%.", "electronic_dielectric_constant": 5.61, "static_dielectric_constant": 6.75, "mean_born_charges_e": {"Ge": 2.54, "S": -0.33, "Te": 0.83}}, "run_times": ["r²SCAN+rVV10 relaxation, perturbation theory with a field and Allen–Feldman sums in our DFT code (100 atoms): 756 s on 16 vCPUs (AMD EPYC)."]}